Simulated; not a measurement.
{"formula": "FeBr2", "space_group": "P-3m1", "property": "a calculation that gave no result", "of": "relaxed structure and ground state", "method": {"name": "MS2", "program": "VASP 6.6.1", "in_general": "The crystal is relaxed with density functional theory in VASP, a plane-wave PAW code, using MS2, a meta-GGA functional, with spin. DFT starts from a learned potential's guess (PET-MAD or PET-OMat) where that lies near the starting structure, and from the starting structure too where the guess goes far. A few collinear magnetic orders are tried wherever a moment survives, and the relaxation keeps the starting symmetry unless such an order lowers it. All this is at 0 K, for perfectly ordered crystals, without zero-point energy, spin–orbit coupling, a Hubbard U or long-range dispersion forces. VASP gives the energies, forces and stresses, and our own optimiser moves the atoms and the cell, with the stress corrected for the finite cutoff. In our tests, runs on one structure settled in states up to 0.17 eV per atom apart, and volumes were up to 8% too small."}, "notes": ["Its times may leave out other runs that it had begun."], "structure": {"relaxed_in": null, "starting_structure": "a measured one from the Crystallography Open Database", "before_relaxation": {"space_group": "P-3m1", "cell": {"a": 3.776, "c": 6.227}, "sites": [["Fe", "1a", 0, 0, 0], ["Br", "2d", "1/3", "2/3", 0.2381]]}}, "notes_on_the_results": {"notes": ["The electrons settled in another state when the bands were calculated."]}, "run_times": {"this_calculation": ["VASP, MS2 single point, 28 runs: from 71 s (3 atoms, 196 k-points, light settings) to 22 min (6 atoms, 72 k-points, spin-polarised, light settings) on 4 vCPUs (AMD EPYC), summing to 3.0 h.", "VASP, MS2 single point, 6 runs (spin-polarised): from 3.7 min (12 atoms, 48 k-points, light settings) to 50 min (6 atoms, 324 k-points) on 16 vCPUs, summing to 1.9 h.", "The learned potential PET-OMat, finite-difference Hessian to precondition DFT's relaxation, 13 runs: from 8 s (3 atoms) to 13 s (6 atoms) on 4 vCPUs (AMD EPYC), summing to 2.1 min.", "VASP, MS2 relaxation, 11 runs: from 3.1 min (3 atoms, 375 k-points, 4 steps) to 4.1 h (6 atoms, 45 k-points, spin-polarised, 18 steps) on 16 vCPUs, summing to 7.7 h.", "VASP, MS2 relaxation (12 atoms, 72 k-points, spin-polarised, 7 steps): 64 min on 32 vCPUs (AMD EPYC).", "VASP, MS2 relaxation, unfinished (6 atoms, 128 k-points, spin-polarised): 6.0 h on 16 vCPUs (AMD EPYC).", "VASP, MS2 single point with band energies, 3 runs (3 atoms, 120 k-points, bands at 218 k-points, spin-polarised): 4.9 to 5.2 min each on 16 vCPUs (AMD EPYC), summing to 15 min.", "Together these used 300 vCPU-hours."]}}